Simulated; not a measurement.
{"formula": "Ca2CuSi", "space_group": "R3m", "property": "one free layer's structure and bands, and the energy to peel it off the crystal", "method": {"name": "r²SCAN+rVV10", "program": "dft", "known_error": "Layers with moments or a Hubbard U are all but untested against measurement, and in our tests of r²SCAN+rVV10 on others its exfoliation energies lay within the wide scatter of measurements for three crystals and 35% under the one measurement for a fourth, and of gapless layers only graphene has been compared, whose work function it put 0.3 eV too low."}, "notes": ["Those differ slightly, which adds to the error of any difference between the runs, and can by itself fail a check.", "Energies are for each Å² that the layer has in the crystal.", "The layer is polar, so its work functions are for its lower face and then its upper one, by the heights in its structure.", "The layer's values leave out spin–orbit coupling.", "The free layer keeps the order of spins that it has within the crystal, and no other was tried.", "r²SCAN can give a metal moments that the real one lacks, so the layer's may be false, and so may the bands that it has with them.", "The layer was relaxed with about 14 Å of vacuum between its images, keeping its symmetry, and wasn't tested for distortions or unstable vibrations. Its cell is converged to about 0.3% by its stress, with any steps made between relaxations in fixed cells.", "The space group and the ground state are the bulk crystal's, as are the sizes of the errors in the later notes, though their warnings about the method hold for the layer too."], "caution": "Some of these results are doubtful; see the notes after them.", "values": {"exfoliation_energy_meV_per_Å2": 56.7, "exfoliation_energy_meV_per_atom": 204, "layer_band_gap_eV": 0.0, "layer_states_at_fermi_level_per_eV_per_atom": 0.65, "layer_work_function_eV": [2.99, 2.91], "layer_step_in_vacuum_level_eV": 0.08, "layer_magnetic_order": "ferromagnetic", "layer_net_moment_μB_per_formula_unit": 0.43, "layer_thickness_between_outermost_nuclei_Å": 3.62, "layer_strain_when_freed_percent": 1.8, "layer_spacing_in_the_crystal_Å": 7.47, "shortest_contact_between_layers_Å": 4.3}, "structure": {"free_layer": {"layer_group_in_its_standard_setting": "p3m1", "cell": {"a": 4.153, "b": 4.153, "gamma": 120.0}, "columns": ["element", "x", "y", "height_Å"], "atoms": [["Ca", 0.0, 0.0, -1.812], ["Ca", 0.0, 0.0, 1.812], ["Cu", 0.3333, 0.6667, -0.003], ["Si", 0.6667, 0.3333, 0.021]], "relaxed_in": "r²SCAN+rVV10"}, "bulk_crystal": {"cell": {"a": 4.081, "c": 22.419}, "sites": [["Ca", "3a", 0, 0, 0], ["Ca", "3a", 0, 0, 0.173], ["Cu", "3a", 0, 0, 0.4196], ["Si", "3a", 0, 0, 0.7536]], "relaxed_in": "r²SCAN+rVV10", "starting_structure": "a calculated one from the Alexandria database"}}, "ground_state": {"method": "r²SCAN+rVV10", "program": "dft", "energy_above_hull_meV_per_atom": 50, "magnetic_order": "ferromagnetic", "kind_of_order_is_decided_in_this_method": false}, "notes_on_the_results": {"notes": ["The shortest contact between the crystal's layers is Ca–Ca, which may be partly a chemical bond, unlike those in the van der Waals crystals of our tests.", "The remaining notes are on the crystal's structure and ground state.", "The magnetic order is undecided, since a rougher run with opposed spins, which are slight within the atomic spheres, ended near or below parallel spins and wasn't followed up. DFT often gives a metal weak moments that the real one lacks, so this one's may not be real."]}, "run_times": {"this_property": ["r²SCAN+rVV10 single point, 2 runs (4 atoms, 1,764 k-points, spin-polarised): 42 to 96 s each on 16 vCPUs (AMD EPYC).", "r²SCAN+rVV10 single point, 2 runs (4 atoms, 196 k-points, spin-polarised, cell with vacuum): 2.1 to 5.2 min each on 4 vCPUs (AMD EPYC).", "r²SCAN+rVV10 relaxation in a fixed cell, with its SCF unconverged, 4 runs (4 atoms, 196 k-points, spin-polarised, cell with vacuum): from 86 s to 5.0 min (3 steps) on 16 vCPUs (AMD EPYC), summing to 9.7 min.", "r²SCAN+rVV10 relaxation in a fixed cell, 4 runs (4 atoms, 196 k-points, spin-polarised, cell with vacuum): from 1.7 min (3 steps) to 3.3 min (5 steps) on 16 vCPUs (AMD EPYC), summing to 9.3 min.", "r²SCAN+rVV10 single point with band energies (4 atoms, 196 k-points, bands at 115 k-points, spin-polarised, cell with vacuum): 79 s on 16 vCPUs (AMD EPYC).", "Together these used 6.5 vCPU-hours."]}}